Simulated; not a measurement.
{"formula": "K3AgCo2Br8", "space_group": "P-3m1", "property": "effective masses", "method": {"name": "r²SCAN+U+rVV10 without spin–orbit coupling or phonons, as the bare bands' conductivity masses, averaged over each edge's carriers at 300 K", "program": "The DFT code and BoltzTraP2 26.3.1"}, "notes": ["A carrier's mass is the harmonic mean over directions.", "The distance to the next band is the least at one k-point, among the states within 0.1 eV of the edge.", "The masses are averaged over magnetic domains.", "The moments are held in their order, which a real crystal may have lost at 300 K. Another order, even of nearly the same energy, can halve or double a heavy mass.", "Values are capped at 50 mₑ. A heavier mass is only rough, and the interpolation's noise can make it far too light.", "These masses can depend strongly on the U, and with the same U two codes differed by a quarter in one of our tests. Real carriers in such a crystal may hop as small polarons, which are left out.", "The remaining notes are on the crystal's structure and ground state.", "In our tests on five chlorides and bromides, the gap in r²SCAN with a U was up to 1.5 eV too narrow.", "r²SCAN+U+rVV10 can choose the wrong magnetic order, or give one to a crystal that really has none."], "caution": "Some of these results are doubtful; see the notes after them.", "structure": {"cell": {"a": 7.504, "c": 9.203}, "sites": [["K", "1a", 0, 0, 0], ["K", "2d", "1/3", "2/3", 0.3983], ["Ag", "1b", 0, 0, 0.5], ["Co", "2d", "1/3", "2/3", 0.8054], ["Br", "2d", "1/3", "2/3", 0.0607], ["Br", "6i", 0.1648, 0.8352, 0.6949]], "relaxed_in": "r²SCAN+U+rVV10 (U = 2.3 eV on Co)", "starting_structure": "a calculated one from the Alexandria database"}, "values": {"electron_mass_mₑ": 9.1, "electron_masses_by_direction_mₑ": {"in the ab plane": 6.2, "along c": "over 50"}, "electron_density_of_states_mass_mₑ": 5.9, "effective_density_of_conduction_states_at_300_K_per_cm3": 3.6e+20, "distance_to_the_next_conduction_band_of_its_spin_eV": 0.1, "hole_mass_mₑ": 1.9, "hole_masses_by_direction_mₑ": {"in the ab plane": 1.2, "along c": "over 50"}, "hole_density_of_states_mass_mₑ": 3.9, "effective_density_of_valence_states_at_300_K_per_cm3": 1.9e+20, "distance_to_the_next_valence_band_of_its_spin_eV": 0.21}, "ground_state": {"method": "r²SCAN+U+rVV10", "program": "dft", "energy_above_hull_meV_per_atom": 62, "magnetic_order": "antiferromagnetic"}, "notes_on_the_results": {"notes": ["Electrons: 6.19 mₑ in the ab plane and 170 along c, with a harmonic mean of 9.12. Their density-of-states mass, with all bands and valleys, is 5.87 mₑ. At the edge's own wavevector, the next band of its spin lies 0.17 eV higher. Among the states within 0.1 eV of the edge, that vertical distance falls to about 0.10 eV.", "Holes: 1.25 mₑ in the ab plane and 99 along c, with a harmonic mean of 1.86. Their density-of-states mass, with all bands and valleys, is 3.89 mₑ. At the edge's own wavevector, the next band of its spin lies 0.29 eV lower. Among the states within 0.1 eV of the edge, that vertical distance falls to about 0.21 eV.", "The magnetic cell is twice as large as the crystal's primitive cell. That folds the bands, so the next band can be the same one, brought from another wavevector."], "on_the_method": {"known_error": "We have no test on magnets or on bands as narrow as its electrons', whose masses depend strongly on the functional and the U, and whose real carriers often hop as small polarons."}}, "run_times": {"this_property": ["r²SCAN+U+rVV10 single point with band energies, 7 runs (28 atoms, 72 k-points, spin-polarised): from 27 s (bands at 23 k-points) to 6.3 min (bands at 160 k-points) on 16 vCPUs, summing to 27 min.", "BoltzTraP2, band interpolation and Boltzmann transport (28 atoms, 18 bands, 416 irreducible k-points): 5 s on 4 vCPUs (AMD EPYC).", "Together these used 7.2 vCPU-hours."]}}